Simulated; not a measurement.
{"formula": "CuInHfSe4", "space_group": "Imma", "property": "refractive index and optical absorption", "method": {"name": "r²SCAN by independent particles, moved to HSE06's gap, without excitons, local fields, phonons or spin–orbit coupling", "program": "dft", "known_error": "In our tests on 54 crystals with direct gaps over 1.2 eV, it missed the refractive index measured below the gap by 3% on average, while Abbe numbers were about a quarter too high, and absorption near the edge was often only half the measured."}, "notes": ["The onsets share the error of HSE06's gap. In our tests on nine compounds of Cu with an early transition metal, HSE06 was usually too wide, by 0.3 eV on average, and in two such oxides of Ag it was within 0.25.", "The remaining notes are on the crystal's structure and ground state.", "r²SCAN puts Cu's and Ag's filled d levels too high, so such a compound's gap is typically 0.6 to 1.1 eV too narrow, and can close."], "caution": "Some of these results are doubtful; see the notes after them.", "values": {"refractive_index_at_long_wavelengths": 3.21, "electronic_permittivity": 10.3, "refractive_index_at_589_nm": 3.71, "refractive_index_at_589_nm_by_polarisation": {"along a": 3.93, "along b": 3.44, "along c": 3.76}, "birefringence_at_long_wavelengths": 0.291, "birefringence_at_589_nm": 0.485, "abbe_number": null, "onset_of_direct_absorption_at_1_per_μm_eV": 0.92, "onset_above_band_gap_eV": 0.03, "onset_of_direct_absorption_at_10_per_μm_eV": 1.88, "direct_absorption_at_589_nm_per_μm": 13, "efficiency_of_an_ideal_solar_cell_0.5_μm_thick_by_direct_absorption_percent": 27.4}, "structure": {"cell": {"a": 7.647, "b": 7.762, "c": 11.225}, "sites": [["Cu", "4e", 0, 0.25, 0.6196], ["In", "4a", 0, 0, 0], ["Hf", "4c", 0.25, 0.25, 0.25], ["Se", "8h", 0, 0.0081, 0.2543], ["Se", "8i", 0.2476, 0.25, 0.0094]], "relaxed_in": "r²SCAN", "starting_structure": "a calculated one from the Alexandria database"}, "ground_state": {"method": "r²SCAN", "program": "dft", "energy_above_hull_meV_per_atom": 58, "magnetic_order": "none"}, "notes_on_the_results": {"notes": ["Every transition is moved up by 0.56 eV, which makes the least direct gap 0.89 eV, as in HSE06. That is also its band gap.", "The transition across r²SCAN's least direct gap, at Γ, is weak: its Kane energy 2|p|²/m is 0.75 eV, as a mean over polarisations (2.2 along a, 0.00 along b and 0.00 along c). The first transition at that point whose mean Kane energy is 1 eV or more lies 0.41 eV higher.", "Some polarisation reaches 1 per μm at 0.89 eV, and at 1.32 eV all of them do, a spread of 0.43 eV. By axis, it is first reached at 0.89 eV along a, 1.19 eV along b and 1.32 eV along c.", "Up to 8 eV, the mean ε₂, smoothed by 0.1 eV, has peaks of 10 at 3.2 eV, 9.3 at 5.7 eV and 9.1 at 6.8 eV.", "Light of 589 nm lies above the direct gap, so the index there is the real part of a complex one, which we haven't tested and which can change fast with the wavelength. The mean index doesn't rise from 656 nm to 486, where it is 3.61 and 3.55, so it has no Abbe number.", "Sunlight (AM1.5G) offers 52.1 mA/cm² above the band gap of 0.89 eV, of which a film 500 nm thick on a mirror, with no reflection at its front, absorbs 49.4. With only the radiative loss of a perfect absorber with that gap, a film's efficiency would be 27.4%. That is as uncertain as the absorption near the edge.", "The shift exceeds the gap that it corrects, so the strength of the absorption near the edge is uncertain.", "Spin–orbit coupling, which is left out, narrows the least direct gap by 0.11 eV, and may move the onsets by as much."]}, "run_times": {"this_property": ["HSE06 single point with band energies (14 atoms, 48 k-points, bands at 2 k-points): 55 s on 16 vCPUs (AMD EPYC).", "HSE06 single point (14 atoms, 48 k-points): 36 s on 16 vCPUs (AMD EPYC).", "r²SCAN single point with independent-particle optics (14 atoms, 5×5×5 k-mesh, 194 bands, k·p interpolation between the k-points): 2.1 min on 4 vCPUs (AMD EPYC).", "r²SCAN single point with independent-particle optics (14 atoms, 5×5×5 k-mesh, 1 k-point for the optics, 28 empty bands): 51 s on 4 vCPUs (AMD EPYC).", "Together these used 36 vCPU-minutes."]}}